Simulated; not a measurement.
{"formula": "Rb4CdNp3O12", "space_group": "Im-3m", "property": "relaxed structure and formation energy", "method": {"name": "r²SCAN+U (U = 1 eV on Np)", "program": "dft", "known_error": "On 18 oxides and halides of Np and Pu in our tests, each left out of the fit of its elements' energies, it missed measured formation enthalpies by 0.04 eV per atom on average, but, partly against estimated enthalpies, it put some halides 0.05 to 0.27 too low."}, "notes": ["A learned potential took the relaxation's first steps, and DFT finished it. No distortion of lower symmetry was looked for, except any that an order of spins or orbitals brings, so the crystal may be unstable against one.", "The values with spin–orbit coupling rest on a further run, with no atom moved and the spins started along c. All the others leave it out.", "The hull is built from a list of measured and predicted phases of these elements, in the same method. Most of those were relaxed by a learned potential and then loosely by DFT, which in a few left the potential's cell as it was.", "The energies of the metals with a U, and of O₂, F₂ and Cl₂, each have a shift that is fitted to measured formation enthalpies.", "A label such as O1 counts that element's sites, in the structure's order.", "The formation energy is relative to bcc Rb, hcp Cd, Np's fitted energy and O₂'s fitted energy.", "Our list of phases has no other structure of this formula, so none was compared.", "The moments on neptunium are the spins alone, without the orbital moment, which opposes the spin and is usually as large or larger. The real moments on neptunium, and their order, may be quite different, or they may vanish.", "Neptunium has no stable isotope, so this crystal is radioactive.", "The formation energy isn't corrected for spin–orbit coupling.", "In our tests on NpO₂ and PuO₂, the gap in r²SCAN+U was 0.9 to 1.4 eV too narrow (against the measured gaps in McCleskey et al., J. Appl. Phys. 113, 013515, 2013).", "With spin–orbit coupling a gap in r²SCAN+U is usually too narrow, so it needn't be nearer the real one than the gap without.", "r²SCAN+U can choose the wrong magnetic order, or give one to a crystal that really has none."], "caution": "Some of these results are doubtful; see the notes after them.", "structure": {"cell": {"a": 8.585}, "sites": [["Rb", "8c", 0.25, 0.25, 0.25], ["Cd", "2a", 0, 0, 0], ["Np", "6b", 0, 0.5, 0.5], ["O", "12d", 0.25, 0, 0.5], ["O", "12e", 0.2744, 0, 0]], "relaxed_in": "r²SCAN+U (U = 1 eV on Np)", "before_relaxation": {"source": "a calculated one from the Alexandria database", "space_group": "Im-3m", "cell": {"a": 8.676}, "sites": [["Rb", "8c", 0.25, 0.25, 0.25], ["Cd", "2a", 0, 0, 0], ["Np", "6b", 0, 0.5, 0.5], ["O", "12d", 0.25, 0, 0.5], ["O", "12e", 0.275, 0, 0]]}}, "values": {"formation_energy_eV_per_atom": -2.613, "energy_above_hull_meV_per_atom": 0, "band_gap_eV": 2.21, "density_g_per_cm3": 7.12, "volume_Å3_per_atom": 15.82, "magnetic_order": "antiferromagnetic", "kind_of_order_is_decided_in_this_method": true, "net_moment_μB_per_formula_unit": 0.0, "band_gap_with_spin_orbit_eV": 1.56, "dimensions_of_bonding": 3, "is_polar": false, "nearest_neighbours_Å": {"Np–O": 1.94, "Cd–O": 2.36, "Rb–O": 3.04}, "neighbours": {"Rb": "12 O at 3.04 Å [RbO₁₂ cuboctahedron]", "Cd": "6 O at 2.36 Å [CdO₆ octahedron]", "Np": "6 O (2 at 1.94 and 4 at 2.15 Å) [NpO₆ octahedron, uneven bonds]", "O1": "2 Np at 2.15 Å (180° apart) and 4 Rb at 3.04 Å", "O2": "1 Np at 1.94 Å, 1 Cd at 2.36 Å and 4 Rb at 3.04 Å"}, "shortest_distances_of_other_pairs_Å": {"Rb–Cd": 3.72, "Rb–Np": 3.72}, "lowest_mixture_of_other_formulas": [{"formula": "Rb2Np2O7", "space_group": "Imma", "share_of_atoms": 0.55, "formation_energy_eV_per_atom": -2.801, "structure_is_by_analogy": true}, {"formula": "Rb2NpO4", "space_group": "I4/mmm", "share_of_atoms": 0.35, "formation_energy_eV_per_atom": -2.655, "structure_is_from": "the Materials Project"}, {"formula": "CdO", "space_group": "Fm-3m", "share_of_atoms": 0.1, "formation_energy_eV_per_atom": -1.331, "structure_is_from": "the Materials Project"}], "energy_above_that_mixture_meV_per_atom": -10}, "notes_on_the_results": {"notes": ["Through its 6 O, Cd shares corners with 6 Np. Through its 6 O, Np shares corners with 2 Cd and 4 Np (Np–O–Np 180°). That count leaves out Rb.", "Occupations of the f shells' natural orbitals, out of 1 for each spin, with U = 1 eV on Np: Np, majority 1.00, 0.46, 0.30 × 2, 0.16 × 2, 0.10 and minority 0.37, 0.21 × 2, 0.14 × 2, 0.10, 0.00. These 5f orbitals are found without spin–orbit coupling, which would mix them, so the real states are combinations of them.", "The electrons with a U may settle in several states, and this is the lowest that a search found in this cell.", "Whether the band gap is direct is left open, since the calculated cell, of 40 atoms, is nearly 8 copies of a smaller one, whose bands it folds together.", "Its band edges weren't searched for again with spin–orbit coupling, so its gap with that may be too wide."]}, "run_times": {"relaxation_and_ground_state": ["The learned potential PET-OMat, first guess at the structure, which DFT may not use (20 atoms): 11 s on 4 vCPUs (AMD EPYC).", "r²SCAN+U single point, 12 runs: from 15 s (20 atoms, 3×3×3 k-mesh, light settings) to 1.8 min (40 atoms, 16 k-points, spin-polarised, light settings) on 4 vCPUs, summing to 9.7 min.", "r²SCAN+U single point, 2 runs (spin-polarised): 13 s (20 atoms, 3×3×3 k-mesh) and 23 s (40 atoms, 54 k-points) on 16 vCPUs (AMD EPYC).", "r²SCAN+U search for the lowest filling of the orbitals, 2 runs (spin-polarised, light settings): 33 s (40 atoms, 4 k-points) and 2.1 min (20 atoms, 2×2×2 k-mesh) on 4 vCPUs (Intel Xeon).", "r²SCAN+U relaxation (20 atoms, 3×3×3 k-mesh, spin-polarised, 4 steps): 1.7 min on 4 vCPUs (Intel Xeon).", "r²SCAN+U single point with band energies, 3 runs (40 atoms, spin-polarised): from 27 s (3×3×3 k-mesh, bands at 10 k-points) to 47 s (54 k-points, bands at 33 k-points) on 16 vCPUs (AMD EPYC), summing to 1.9 min.", "r²SCAN+U+SOC single point with band energies (40 atoms, 3×3×3 k-mesh, bands at 10 k-points): 6.3 min on 16 vCPUs (AMD EPYC).", "Together these used 3.3 vCPU-hours."]}}